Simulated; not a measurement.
{"material": "amorphous B₅₉Mg₂₄Ge₁₇ oxide", "family": "silicate glasses and oxynitrides", "design": {"base": "B", "second": "Ge", "second_percent": 17, "third": "Mg", "third_percent": 24, "fourth": null, "fourth_percent": 0, "nitrogen": 0}, "nominal_atomic_percent": {"B": 23.94, "Ge": 6.9, "Mg": 9.74, "O": 59.43}, "method": "One cell of this glass, which learned potentials quenched from the melt and DFT then relaxed. One cell's values scatter about the glass's. Springs kept the hot anions from pairing. So fast a quench leaves more disorder than a real glass has, and the composition may really crystallise or unmix. VASP then calculated the cells in r²SCAN+rVV10 at one k-point, without spin. A cell counts as relaxed if no force is over 0.15 eV/Å. A learned potential proposes how the ions follow a strain or a field, and directions in which it slides are pinned. That can leave one cell's modulus a fifth too high. The moduli are Voigt's averages, an upper bound. Neighbours are counted within 1.32 times the cation's usual distance to its three nearest anions, and their means are over the cations. The mean bond length averages each kind of bond's median. The formation energy is from the elements' crystals and molecules, whose runs had their own cutoff and k-meshes, with no correction. The electrons' responses are plain r²SCAN's. The spectrum is of independent electrons on a finer mesh, with the empty bands raised by HSE06's shift. Tauc's line is fitted where α is 30,000 to 200,000 per cm, and no gap is given where it ends well below the cells' lowest transitions. The index is at 633 nm, from ε∞ in a finite field, with that spectrum's dispersion.", "check_against_measurements": {"summary": "Against measurements on dense films and bulk glasses of oxides and oxynitrides, this method's mean error, and its root-mean-square error in a change, were: density 1% low and 5% (45 cases); Young's modulus 18% low and 21% (29 cases); index 1% high and 3% (34 cases); dielectric constant κ 3% low and 37% (76 cases); Tauc gap 13% low and 23% (31 cases, and 1 with no value). Over amorphous materials of all sorts, they were 1% high and 2% for 50 bond lengths, and 1% high and 13% for 53 coordination numbers. No formation energy or thermal conductivity was compared.", "properties": {"density": {"bar": "met", "least_change_taken_as_resolved": "12%"}, "Young's modulus": {"bar": "missed, with an error in a change of 21% (23% among films), against a bar of 11% and 64% for predicting no change", "least_change_taken_as_resolved": "26%"}, "refractive index": {"bar": "missed, with an error in a change of 4.1% among films, against a bar of 3.5% and 19% for predicting no change", "least_change_taken_as_resolved": "7%"}, "dielectric constant κ": {"bar": "missed, with an error in a change of 37% (45% among films), against a bar of 15% and 90% for predicting no change", "least_change_taken_as_resolved": "57%"}, "Tauc gap": {"bar": "missed, with an error in a change of 23%, against a bar of 9% and 39% for predicting no change", "least_change_taken_as_resolved": "26%"}, "mean bond length": {"bar": "missed, with an error in a change of 2.7% among films, against a bar of 2% and 22% for predicting no change", "least_change_taken_as_resolved": "4%"}, "mean coordination number": {"bar": "missed, with an error in a change of 13% (15% among films), against a bar of 10% and 69% for predicting no change", "least_change_taken_as_resolved": "17%"}}}, "atoms_in_the_cell": {"B": 24, "Ge": 7, "Mg": 10, "O": 60}, "density_g_per_cm3": 2.649, "youngs_modulus_gpa": 54.611, "mean_coordination": 3.805, "mean_bond_length_angstrom": 1.673, "formation_energy_ev_per_atom": -2.457, "static_dielectric_constant": 5.367, "refractive_index": 1.562, "tauc_gap_ev": 5.335, "bulk_modulus_gpa": 40.099, "shear_modulus_gpa": 21.449, "electronic_dielectric_constant": 2.405, "hse06_gap_between_levels_at_gamma_ev": 5.278, "failures": [], "structure_from_the_learned_potential": {"cubic_cell_side_angstrom": 10.733, "positions_angstrom": {"B": [[6.256, 3.857, 6.633], [10.38, 0.433, 8.269], [7.317, 9.967, 7.385], [6.531, 6.196, 10.474], [3.028, 2.058, 8.375], [8.89, 3.77, 3.251], [6.904, 4.937, 4.572], [7.81, 3.932, 8.501], [4.151, 0.002, 4.09], [5.431, 2.013, 0.592], [4.549, 6.778, 9.085], [4.204, 8.785, 8.197], [3.67, 0.47, 10.462], [7.825, 9.481, 9.849], [8.692, 7.346, 10.442], [0.512, 0.033, 3.816], [3.26, 4.022, 4.185], [10.255, 4.11, 7.753], [2.294, 1.8, 3.946], [0.932, 9.659, 1.433], [9.909, 1.461, 10.579], [2.846, 5.957, 5.7], [2.791, 3.182, 2.073], [1.823, 4.653, 0.568]], "Ge": [[6.383, 1.184, 5.802], [5.747, 6.562, 2.297], [6.167, 9.327, 3.249], [4.369, 8.432, 5.534], [1.711, 9.483, 9.544], [9.118, 0.011, 5.655], [7.656, 0.418, 1.27]], "Mg": [[3.458, 8.678, 1.579], [1.735, 6.083, 8.452], [9.372, 3.096, 5.631], [0.825, 6.948, 0.454], [7.135, 3.765, 0.787], [2.085, 3.483, 6.683], [0.025, 2.927, 1.935], [3.952, 4.381, 9.889], [9.891, 4.564, 10.504], [2.235, 10.611, 6.609]], "O": [[1.263, 0.919, 4.554], [0.808, 10.443, 8.233], [3.709, 6.192, 8.278], [6.649, 5.674, 1.017], [3.017, 9.435, 8.09], [6.531, 3.779, 7.967], [2.751, 1.599, 7.131], [8.066, 4.002, 9.811], [5.297, 3.215, 0.058], [10.188, 10.115, 4.462], [2.241, 5.574, 10.421], [3.546, 1.179, 3.789], [0.16, 3.405, 6.797], [3.062, 7.322, 5.597], [3.04, 3.4, 8.51], [0.027, 4.898, 8.707], [9.683, 0.829, 9.361], [9.651, 6.544, 0.134], [3.596, 5.16, 4.831], [7.494, 6.885, 9.863], [3.18, 1.167, 9.428], [8.707, 3.926, 1.938], [9.876, 0.778, 7.025], [4.648, 8.138, 9.33], [1.917, 5.468, 6.508], [7.668, 9.315, 8.502], [8.766, 8.726, 10.496], [6.204, 5.508, 3.6], [4.624, 0.916, 0.592], [4.49, 9.855, 2.891], [3.673, 3.848, 2.877], [0.668, 4.798, 1.256], [7.077, 10.394, 10.532], [3.448, 9.905, 5.106], [1.871, 2.301, 2.581], [1.486, 8.425, 1.625], [0.69, 10.161, 0.185], [8.826, 3.929, 7.545], [5.713, 2.768, 5.945], [4.128, 6.916, 1.967], [5.806, 8.185, 4.576], [1.263, 7.827, 9.432], [9.953, 3.069, 3.735], [6.676, 8.058, 2.132], [6.641, 1.869, 1.332], [0.737, 10.51, 2.518], [5.33, 5.929, 9.879], [9.27, 1.007, 1.025], [3.187, 9.928, 10.689], [6.537, 0.371, 7.361], [10.575, 2.601, 10.71], [5.052, 8.705, 7.115], [7.515, 10.403, 2.841], [7.966, 9.557, 6.199], [2.686, 3.559, 0.756], [6.504, 4.973, 5.896], [8.092, 1.429, 5.249], [8.082, 4.23, 4.35], [5.597, 0.196, 4.611], [2.454, 3.062, 4.754]]}}, "structure_relaxed_by_dft": {"cubic_cell_side_angstrom": 10.73, "positions_angstrom": {"B": [[6.236, 3.862, 6.634], [10.365, 0.43, 8.249], [7.285, 9.96, 7.375], [6.55, 6.186, 10.462], [3.025, 2.06, 8.394], [8.892, 3.748, 3.27], [6.906, 4.932, 4.574], [7.802, 3.925, 8.503], [4.131, 10.726, 4.079], [5.438, 2.019, 0.598], [4.563, 6.779, 9.076], [4.221, 8.796, 8.198], [3.658, 0.472, 10.477], [7.823, 9.481, 9.836], [8.716, 7.351, 10.431], [0.504, 0.051, 3.806], [3.281, 4.024, 4.203], [10.253, 4.099, 7.747], [2.29, 1.807, 3.956], [0.936, 9.685, 1.419], [9.916, 1.45, 10.566], [2.85, 5.957, 5.72], [2.802, 3.19, 2.086], [1.826, 4.649, 0.566]], "Ge": [[6.354, 1.19, 5.797], [5.746, 6.553, 2.298], [6.16, 9.328, 3.255], [4.366, 8.431, 5.536], [1.723, 9.496, 9.525], [9.081, 0.006, 5.631], [7.663, 0.409, 1.274]], "Mg": [[3.464, 8.667, 1.573], [1.735, 6.078, 8.448], [9.361, 3.076, 5.642], [0.848, 6.96, 0.443], [7.141, 3.762, 0.804], [2.09, 3.466, 6.697], [0.007, 2.916, 1.936], [3.96, 4.391, 9.906], [9.895, 4.564, 10.497], [2.222, 10.618, 6.603]], "O": [[1.258, 0.927, 4.562], [0.804, 10.439, 8.208], [3.711, 6.2, 8.273], [6.66, 5.672, 1.012], [3.034, 9.452, 8.086], [6.523, 3.773, 7.969], [2.763, 1.598, 7.142], [8.063, 4.01, 9.815], [5.309, 3.228, 0.068], [10.156, 10.135, 4.425], [2.237, 5.573, 10.408], [3.536, 1.18, 3.78], [0.164, 3.385, 6.796], [3.05, 7.327, 5.627], [3.043, 3.405, 8.53], [0.023, 4.895, 8.7], [9.675, 0.829, 9.346], [9.678, 6.545, 0.127], [3.609, 5.173, 4.839], [7.513, 6.883, 9.86], [3.132, 1.164, 9.453], [8.71, 3.906, 1.952], [9.849, 0.761, 7.005], [4.663, 8.139, 9.331], [1.923, 5.448, 6.523], [7.658, 9.313, 8.491], [8.774, 8.732, 10.486], [6.211, 5.475, 3.579], [4.621, 0.928, 0.6], [4.471, 9.839, 2.886], [3.696, 3.845, 2.891], [0.668, 4.775, 1.253], [7.07, 10.389, 10.531], [3.438, 9.906, 5.114], [1.863, 2.328, 2.591], [1.49, 8.444, 1.607], [0.695, 10.19, 0.166], [8.817, 3.91, 7.542], [5.68, 2.779, 5.944], [4.124, 6.895, 1.941], [5.795, 8.161, 4.567], [1.277, 7.831, 9.422], [9.953, 3.033, 3.75], [6.655, 8.063, 2.118], [6.655, 1.868, 1.334], [0.748, 10.527, 2.51], [5.35, 5.92, 9.858], [9.275, 1.001, 1.024], [3.195, 9.918, 10.695], [6.509, 0.375, 7.358], [10.578, 2.598, 10.703], [5.068, 8.707, 7.113], [7.526, 10.397, 2.851], [7.924, 9.556, 6.175], [2.716, 3.577, 0.769], [6.495, 4.976, 5.895], [8.065, 1.446, 5.251], [8.089, 4.22, 4.37], [5.593, 0.182, 4.599], [2.469, 3.067, 4.769]]}}, "run_times": ["melt and quench on the learned potential PET-MAD-S 1.6 (with VASP's single points, to correct its pressure), 6 runs (99 to 101 atoms): 6,198 to 7,380 s each on 4 vCPUs (AMD EPYC).", "r²SCAN+rVV10 relaxation in VASP, 6 runs (99 to 101 atoms): 371 to 1,265 s each on 16 vCPUs (AMD EPYC, Intel Xeon).", "r²SCAN response to a field in VASP, 4 runs (99 to 101 atoms): 863 to 1,599 s each on 16 vCPUs (AMD EPYC, Intel Xeon).", "r²SCAN+rVV10 force constants in VASP, 4 runs (99 to 101 atoms): 866 to 1,182 s each on 16 vCPUs (AMD EPYC).", "r²SCAN+rVV10 elastic constants in VASP, 5 runs (99 to 101 atoms): 1,508 to 2,894 s each on 16 vCPUs (AMD EPYC, Intel Xeon).", "HSE06 levels in VASP, 4 runs (99 to 101 atoms): 130 to 218 s each on 16 vCPUs (AMD EPYC, Intel Xeon).", "r²SCAN optical spectrum in VASP, 4 runs (99 to 101 atoms): 595 to 674 s each on 16 vCPUs (AMD EPYC).", "r²SCAN response to a field in VASP (again, by damped steps, as the Born charges had missed their sum rule), 2 runs (99 to 101 atoms): 1,127 to 1,203 s each on 16 vCPUs (Intel Xeon).", "r²SCAN+rVV10 elastic constants in VASP, with no result: 2,852 s on 16 vCPUs (AMD EPYC)."]}